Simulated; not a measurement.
{"formula": "LaIrIn4", "space_group": "Cmcm", "property": "Bader charges", "method": {"name": "r²SCAN, with Bader's analysis of the density", "program": "our DFT code", "known_error": "In our tests on over 100 crystals, our DFT code's and VASP's mean charges of an element differed by 0.01 e in the median, and by about 0.3 e at most, in perchlorates, where our DFT code's match a calculation with all the electrons."}, "notes": ["Sites are numbered by element in the order of the structure's list, and are given only where an element's atoms differ by 0.05 e or more.", "A Bader charge is not an oxidation state: in a salt it's usually smaller, and in an alloy it also counts how the atoms share the space.", "Our own script averages the atoms' charges, and gives any maximum of the density on a bond between two like atoms of a non-metal or metalloid to those atoms.", "Electrons between the atoms, as in an electride, count as an atom's unless the density has a maximum there.", "The values leave out spin–orbit coupling."], "values": {"mean_charges_e": {"La": 1.45, "Ir": -1.51, "In": 0.02}, "charges_of_unlike_sites_e": {"In1": -0.38, "In2": -0.04, "In3": 0.24}, "mean_basin_volumes_Å3": {"La": 23.9, "Ir": 25.0, "In": 23.6}}, "structure": {"cell": {"a": 4.538, "b": 17.007, "c": 7.426}, "sites": [["La", "4c", 0, 0.3747, 0.25], ["Ir", "4c", 0, 0.7264, 0.25], ["In", "4a", 0, 0, 0], ["In", "4c", 0, 0.5701, 0.25], ["In", "8f", 0, 0.1856, 0.0507]], "relaxed_in": "r²SCAN", "starting_structure": "a calculated one from the Alexandria database"}, "ground_state": {"method": "r²SCAN", "program": "our DFT code", "energy_above_hull_meV_per_atom": 0, "magnetic_order": "none"}, "run_times": {"this_property": ["Our DFT code, r²SCAN single point with Bader charges (12 atoms, 360 k-points): 16 s on 16 vCPUs (AMD EPYC)."]}}